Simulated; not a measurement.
{"formula": "Ba4GaBi", "space_group": "C2/c", "property": "Bader charges", "method": {"name": "r²SCAN, with Bader's analysis of the density", "program": "our DFT code", "known_error": "In our tests on over 100 crystals, our DFT code's and VASP's mean charges of an element differed by 0.01 e in the median, and by about 0.3 e at most, in perchlorates, where our DFT code's match a calculation with all the electrons."}, "notes": ["Sites are numbered by element in the order of the structure's list, and are given only where an element's atoms differ by 0.05 e or more.", "A Bader charge is not an oxidation state: in a salt it's usually smaller, and in an alloy it also counts how the atoms share the space.", "Our own script averages the atoms' charges, and gives any maximum of the density on a bond between two like atoms of a non-metal or metalloid to those atoms.", "Electrons between the atoms, as in an electride, count as an atom's unless the density has a maximum there.", "The values leave out spin–orbit coupling."], "caution": "The crystal's structure or ground state is in some doubt; see the notes after the results.", "values": {"mean_charges_e": {"Ba": 0.96, "Ga": -1.87, "Bi": -1.96}, "charges_of_unlike_sites_e": {"Ba1": 0.93, "Ba2": 0.98}, "mean_basin_volumes_Å3": {"Ba": 41.2, "Ga": 47.9, "Bi": 66.7}}, "structure": {"cell": {"a": 10.825, "b": 15.547, "c": 7.813, "beta": 121.76}, "sites": [["Ba", "8f", 0.1174, 0.1742, 0.084], ["Ba", "8f", 0.2057, 0.4403, 0.2846], ["Ga", "4e", 0, 0.9987, 0.25], ["Bi", "4e", 0, 0.6345, 0.25]], "relaxed_in": "r²SCAN", "starting_structure": "a calculated one from the Alexandria database"}, "ground_state": {"method": "r²SCAN", "program": "our DFT code", "energy_above_hull_meV_per_atom": 41, "magnetic_order": "ferromagnetic", "kind_of_order_is_decided_in_this_method": false}, "notes_on_the_results": {"notes": ["The remaining notes are on the crystal's structure and ground state.", "The magnetic order is undecided, since a rougher run with opposed spins, which are slight within the atomic spheres, ended near or below parallel spins and wasn't followed up. DFT often gives a metal weak moments that the real one lacks, so this one's may not be real."]}, "run_times": {"this_property": ["Our DFT code, r²SCAN single point with Bader charges (12 atoms, 160 k-points, spin-polarised): 16 min on 16 vCPUs (AMD EPYC)."]}}